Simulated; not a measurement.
{"formula": "Na2B2S5", "space_group": "Pnma", "property": "spin–orbit splittings at the band edges", "method": {"name": "r²SCAN with spin–orbit coupling", "program": "dft", "known_error": "In our tests on 11 semiconductors with no atom heavier than tellurium, r²SCAN's split-off energies were typically 5% under the measured ones (in Carrier and Wei, arXiv:cond-mat/0403409), while its gaps are usually too narrow, and its spin splittings have had only one test against measurement (Sakano et al., arXiv:1205.3005)."}, "notes": ["The bands, and so the gap, were made self-consistent with spin–orbit coupling, with no atom moved.", "The crystal has an inversion, which with time reversal keeps every level twofold, so no band's spins are split.", "Coordinates of k are in the reciprocal axes of the conventional cell.", "The remaining notes are on the crystal's structure and ground state.", "The gap in r²SCAN is typically 20 to 30% too narrow, by our tests."], "values": {"r²SCAN_gap_without_the_coupling_eV": 2.91, "r²SCAN_gap_with_the_coupling_eV": 2.91, "valence_top_at": "near k = (0, 0, 0.42)", "conduction_bottom_at": "near k = (0, 0, 0.48)", "valence_spin_splitting_meV": 0, "valence_spin_splitting_coefficient_α_eV_Å": 0, "conduction_spin_splitting_meV": 0, "conduction_spin_splitting_coefficient_α_eV_Å": 0}, "structure": {"cell": {"a": 12.518, "b": 7.447, "c": 8.314}, "sites": [["Na", "8d", 0.1661, 0.004, 0.0016], ["B", "4c", 0.0147, 0.25, 0.2913], ["B", "4c", 0.1227, 0.25, 0.5941], ["S", "4c", 0.1492, 0.25, 0.3775], ["S", "4c", 0.2283, 0.25, 0.7361], ["S", "4c", 0.4049, 0.25, 0.0657], ["S", "4c", 0.4845, 0.25, 0.8449], ["S", "4c", 0.4935, 0.25, 0.4193]], "relaxed_in": "r²SCAN", "starting_structure": "a measured one from the Crystallography Open Database"}, "ground_state": {"method": "r²SCAN", "program": "dft", "energy_above_hull_meV_per_atom": 0, "magnetic_order": "none"}, "notes_on_the_results": {"notes": ["Without the coupling, neither edge is a threefold level that lies clear of the other bands, so no split-off energy is given."]}, "run_times": {"this_property": ["r²SCAN+SOC single point with band energies (36 atoms, 18 k-points, with a search for the band edges over many further k-points): 42 s on 16 vCPUs (AMD EPYC)."]}}